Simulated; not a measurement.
{"formula": "NaTaF6", "space_group": "Fm-3m", "property": "electric field gradients and quadrupole couplings", "method": {"name": "r²SCAN", "program": "dft", "known_error": "In our tests on 74 crystals, 83 quadrupole couplings of various elements lay typically 10% from the measured ones, and within 25% four times in five, though small ones can be far off."}, "notes": ["The gradients are for atoms at rest. Vzz is the tensor's principal value of largest size.", "Spin–orbit coupling is left out, which can move the gradients at and beside Ta. In our tests it moved some heavy elements' by next to nothing, and Bi's in Bi₂Se₃ by over half.", "The remaining notes are on the crystal's structure and ground state.", "The gap of a halide in r²SCAN is typically 25 to 35% too narrow, by our tests.", "With spin–orbit coupling a gap in r²SCAN is usually too narrow, so it needn't be nearer the real one than the gap without."], "structure": {"cell": {"a": 8.352}, "sites": [["Na", "4a", 0, 0, 0], ["Ta", "4b", 0.5, 0.5, 0.5], ["F", "24e", 0.2719, 0, 0]], "relaxed_in": "r²SCAN", "starting_structure": "a calculated one, made by putting other elements into a structure from the Materials Project or the Crystallography Open Database and relaxing it with the learned potential PET-OMat"}, "values": {"sites": {"Na": {"Vzz_1e21_V_per_m2": 0.0}, "Ta": {"Vzz_1e21_V_per_m2": 0.0}, "F": {"Vzz_1e21_V_per_m2": 4.7, "asymmetry": 0.0, "Vzz_axis": "along ⟨100⟩ (towards a neighbouring Ta)"}}}, "ground_state": {"method": "r²SCAN", "program": "dft", "energy_above_hull_meV_per_atom": 0, "magnetic_order": "none"}, "notes_on_the_results": {"notes": ["Among the atoms of F, Vzz lies along 3 different directions.", "By Löwdin's projections, F's p orbital along the axis of Vzz holds 1.82 electrons, and the two across it 1.88 each on average. These counts move charge from anions to cations, so they compare only between sites with like neighbours, and to about 0.03 electron. In our tests an imbalance of under 0.2 electron followed the gradient poorly."]}, "run_times": {"this_property": ["r²SCAN single point with electric field gradients (8 atoms, 7×7×7 k-mesh): 5 s on 4 vCPUs (Intel Xeon).", "r²SCAN single point (8 atoms, 7×7×7 k-mesh): 8 s on 4 vCPUs (Intel Xeon).", "Together these used 52 vCPU-seconds."]}}